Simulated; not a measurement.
{"formula": "Nd3Ni13B2", "space_group": "P6/mmm", "property": "sound speeds, the Debye temperature, and rough estimates of the thermal conductivity", "method": {"name": "Christoffel's equation for sound, starting from the crystal as relaxed in LDA", "program": "dft", "run_in": "LDA", "by_quantity": ["Debye temperature, longitudinal speed of sound, transverse speed of sound: LDA, from the elastic constants"], "in_general": "The elastic constants, from strained cells in the ground state's own method, give the speeds and the Debye temperature. Cahill's model gives the conductivity of a glass, and Slack's formula a rough one for the crystal, with no scattering calculated and the anharmonicity guessed from Poisson's ratio. In our test on 51 measured crystals, with r²SCAN's elastic constants, Slack's was typically off by a factor of 2.6, either way. The ground state's own program gives the stresses. Our own scripts fit the elastic constants to them, and apply the published formulas.", "caveats": ["Our PAW files hold the 4f electrons of Nd in the core, as those of a trivalent ion, so its 4f moments and levels are left out unless a method treats that shell by name."]}, "values": {"longitudinal_sound_speed_of_a_polycrystal_in_km/s": 5.66, "shear_sound_speed_of_a_polycrystal_in_km/s": 2.97, "Debye_mean_of_the_sound_speeds_in_km/s": 3.32, "highest_sound_speed_in_any_direction_in_km/s": 5.93, "lowest_sound_speed_in_any_direction_in_km/s": 2.94, "acoustic_impedance_of_a_polycrystal_in_MRayl": 51.4, "Debye_temperature_from_the_elastic_constants_in_K": 428, "least_lattice_thermal_conductivity_at_300_K_by_Cahill's_model_in_W/(m_K)": 1.05, "lattice_thermal_conductivity_at_300_K_by_Slack's_formula_in_W/(m_K)": null}, "structure": {"cell": {"a": 4.905, "c": 10.68}, "sites": [["Nd", "1a", 0, 0, 0], ["Nd", "2e", 0, 0, 0.3284], ["Ni", "3g", 0.5, 0, 0.5], ["Ni", "4h", "1/3", "2/3", 0.3194], ["Ni", "6i", 0.5, 0, 0.1342], ["B", "2c", "1/3", "2/3", 0]], "relaxed_in": "LDA", "starting_structure": "a measured one from the Crystallography Open Database"}, "notes_on_the_results": {"notes": ["Sound, from the elastic constants by the DFT code's LDA: in a polycrystal 5.66 km/s lengthwise and 2.97 in shear, from a bulk modulus of 184 GPa, a shear modulus of 80.3 GPa and a density of 9.08 g/cm³. Its acoustic impedance is 51.4 MRayl.", "The three waves' speeds in km/s are 5.57, 2.95 and 2.94 along a; 5.93, 2.95 and 2.95 along c. Over all directions they range from 2.94 to 5.93.", "Debye temperature: 428 K, from a mean speed of 3.32 km/s, which is over the single crystal's directions and weights the slowest waves most.", "Cahill's model gives 1.05 W/(m K) at 300 K for the conductivity that its lattice would have as a glass, which is roughly the least that it could have.", "In LDA it is a metal, whose electrons carry and scatter heat, so Slack's estimate is left out."]}, "run_times": {"this_calculation": ["LDA relaxation in a fixed cell for the elastic constants, 5 runs (18 atoms, 1,372 k-points, spin-polarised): from 3.5 min (5 steps) to 13 min (6 steps) on 16 vCPUs, summing to 36 min."]}}